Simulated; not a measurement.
{"formula": "PdRuCl6", "space_group": "C2/m", "property": "effective masses", "method": {"name": "r²SCAN+rVV10 without spin–orbit coupling or phonons, as the bare bands' conductivity masses, averaged over each edge's carriers at 300 K", "program": "The DFT code and BoltzTraP2 26.3.1"}, "notes": ["A carrier's mass is the harmonic mean over directions.", "The distance to the next band is the least at one k-point, among the states within 0.1 eV of the edge.", "The masses are averaged over magnetic domains.", "The moments are held in their order, which a real crystal may have lost at 300 K. Another order, even of nearly the same energy, can halve or double a heavy mass.", "Values are capped at 50 mₑ. A heavier mass is only rough, and the interpolation's noise can make it far too light.", "The remaining notes are on the crystal's structure and ground state.", "Without a U, the gap in r²SCAN+rVV10 of a compound with moments on an open d shell can be several times too narrow.", "r²SCAN+rVV10 can choose the wrong magnetic order, or give one to a crystal that really has none."], "caution": "Some of these results are doubtful; see the notes after them.", "structure": {"cell": {"a": 6.339, "b": 10.178, "c": 6.875, "beta": 122.52}, "sites": [["Pd", "2a", 0, 0, 0], ["Ru", "2c", 0, 0, 0.5], ["Cl", "4i", 0.423, 0, 0.7126], ["Cl", "8j", 0.0032, 0.157, 0.2452]], "relaxed_in": "r²SCAN+rVV10", "starting_structure": "a calculated one from the Alexandria database"}, "values": {"electron_mass_mₑ": 5.0, "electron_masses_by_direction_mₑ": {"along c": 2.2, "normal to the bc plane": 7.7, "along b": 43}, "electron_density_of_states_mass_mₑ": 7.2, "effective_density_of_conduction_states_at_300_K_per_cm3": 4.8e+20, "distance_to_the_next_conduction_band_of_its_spin_eV": 0.02, "hole_mass_mₑ": 1.3, "hole_masses_by_direction_mₑ": {"normal to the bc plane": 0.48, "along c": 3.9, "along b": "over 50"}, "hole_density_of_states_mass_mₑ": 4.6, "effective_density_of_valence_states_at_300_K_per_cm3": 2.5e+20, "distance_to_the_next_valence_band_of_its_spin_eV": 0.08}, "ground_state": {"method": "r²SCAN+rVV10", "program": "dft", "energy_above_hull_meV_per_atom": 18, "magnetic_order": "antiferromagnetic"}, "notes_on_the_results": {"notes": ["Holes: 0.48 mₑ normal to the bc plane, 3.90 along c and 84 along b, with a harmonic mean of 1.27. Their density-of-states mass, with all bands and valleys, is 4.58 mₑ. At the edge's own wavevector, the next band of its spin lies 0.13 eV lower. Among the states within 0.1 eV of the edge, that vertical distance falls to about 0.08 eV.", "The gap of these bands, 0.65 eV, is well under HSE06's, 1.85, so their edges may be other states than the real ones, or have other shapes.", "The magnetic cell is twice as large as the crystal's primitive cell. That folds the bands, so the next band can be the same one, brought from another wavevector.", "The remaining notes are on the crystal's structure and ground state.", "The ground state leaves out spin–orbit coupling, which is strong on Ru, and can change or remove the moments, and with them the order and any gap."], "on_the_method": {"known_error": "We have no test on magnets or on bands as narrow as its electrons', whose masses depend strongly on the functional, and whose real carriers often hop as small polarons."}}, "run_times": {"this_property": ["r²SCAN+rVV10 single point with band energies, 6 runs (16 atoms, 108 k-points, spin-polarised): from 24 s (bands at 2 k-points) to 2.5 min (bands at 320 k-points) on 16 vCPUs, summing to 7.4 min.", "BoltzTraP2, band interpolation and Boltzmann transport (16 atoms, 12 bands, 590 irreducible k-points): 11 s on 4 vCPUs (AMD EPYC).", "Together these used 2.0 vCPU-hours."]}}